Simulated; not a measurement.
{"material": "amorphous Sc₀.₈Ta₀.₂O₁.₇ on GaN", "family": "amorphous insulators on GaN and silicon carbide", "design": {"channel": "GaN", "host": "Sc", "guest": "Ta", "share": 0.2, "nitrogen": 0}, "what": "one cell of amorphous Sc₀.₈Ta₀.₂O₁.₇", "formula": "Sc32Ta8O68", "method": "Quenched from the melt with the learned potential PET-MAD, which also gave the vibrations, and relaxed with its cell in r²SCAN (our DFT code). The gap with vibrations is from one snapshot, so its difference from the gap at rest is noisy. A gap is at Γ. It passes over one filled level for every 20 anions, and up to as many empty ones that are spread over fewer than ten atoms. Our DFT code is version 0.2.0, and VASP is version 6.6.1, in our patched build r10. PET-MAD gives forces in two ways, as the gradient of its energy and by a quicker direct prediction, which needn't agree with it. This cell was quenched with the gradient, and the glasses in the method's own check against measurements with the direct forces. The optical permittivity is from r²SCAN in VASP.", "check_against_measurements": {"summary": "Barriers for holes were compared with 18 photoemission values from three groups, mostly of simple oxides on GaN. A change of insulator within one group's values was 0.63 eV off, against 1.03 eV for predicting no change, but among the metal oxides alone it was hardly better than predicting no change. Barriers for electrons failed the same check (1.6 eV off, no better than no change), and oxynitrides, the interface's own dipole and the other properties are unchecked.", "properties": {"barrier for holes": {"bar": "missed, with an error in a change of 0.63 eV, where 0.5 was allowed and predicting no change gives 1.03", "least_change_taken_as_resolved": "0.65 eV"}}, "failed": {"barrier for electrons": "an error in a change of 1.63 eV, against a bar of 0.50 and 1.60 for predicting no change"}}, "known_limit": "Against 12 measured cases on GaN and SiC, ten of this method's conduction edges were within about 0.8 eV, as often high as low. MgO's was about 3 eV too low, and that of an oxide of Al and Ti 1.5 eV too high. So a change in the barrier for electrons between insulators was no better than predicting none.", "caveats": ["By our own rule, a cell is partly crystallised if its cations' strongest Bragg peak is over half a perfect crystal's. Glassy ones have 0.15 to 0.4 of it, and some lie between.", "The hybrid's gaps of these glasses can miss those of real films by about 2 eV either way. Silica's is 9.9 eV against a measured 8.9 (Afanas'ev and Stesmans, 2000), and MgO's barriers on GaN are 2.3 eV for holes and 0.1 for electrons, against a measured 1.2 and 2.8 (Supardan and colleagues, 2019)."], "quench_ps": 14.1, "partly_crystallised": false, "density_g_cm3": 4.747, "optical_permittivity_zz": 4.172, "gap_ev": {"r2scan": 4.19, "hse06": 5.304, "dielectric_dependent_pbe0": 5.976, "dielectric_dependent_pbe0_with_vibrations": 5.551}, "cations": {"Sc": {"anions_around": 6.031, "median_bond_angstrom": 2.118}, "Ta": {"anions_around": 5.625, "median_bond_angstrom": 1.968}}, "largest_force_left_ev_angstrom": 0.049, "structure_from_learned_potential": {"lattice_angstrom": [[11.182, 0.0, 0.0], [0.0, 11.182, 0.0], [0.0, 0.0, 11.182]], "sites_fractional": [["O", 0.0195, 0.3885, 0.6972], ["O", 0.8749, 0.8323, 0.6727], ["O", 0.9394, 0.2869, 0.4719], ["O", 0.4044, 0.9813, 0.6814], ["O", 0.7152, 0.8182, 0.1048], ["O", 0.4919, 0.1897, 0.2986], ["Ta", 0.6742, 0.3972, 0.1318], ["Ta", 0.3327, 0.6413, 0.645], ["Sc", 0.2593, 0.8762, 0.4676], ["O", 0.5292, 0.4248, 0.2166], ["Sc", 0.8051, 0.6034, 0.9779], ["O", 0.9752, 0.9683, 0.1557], ["O", 0.5998, 0.1228, 0.7913], ["Sc", 0.0867, 0.5248, 0.8231], ["Sc", 0.8496, 0.3715, 0.7753], ["O", 0.6263, 0.8828, 0.7596], ["Sc", 0.1202, 0.0956, 0.1847], ["Ta", 0.247, 0.6027, 0.3708], ["O", 0.1142, 0.6947, 0.8883], ["O", 0.1935, 0.0342, 0.5381], ["Sc", 0.5656, 0.0363, 0.3656], ["Sc", 0.9474, 0.584, 0.2313], ["Sc", 0.8354, 0.0995, 0.178], ["O", 0.9216, 0.4909, 0.8987], ["O", 0.3656, 0.5476, 0.9916], ["O", 0.4573, 0.5194, 0.7078], ["Sc", 0.8805, 0.8754, 0.0204], ["O", 0.9949, 0.9325, 0.8853], ["O", 0.2092, 0.8139, 0.0917], ["O", 0.9409, 0.71, 0.0978], ["Sc", 0.3266, 0.3726, 0.6255], ["O", 0.5034, 0.9622, 0.2061], ["O", 0.3395, 0.7507, 0.3405], ["O", 0.1544, 0.4675, 0.4315], ["Ta", 0.8006, 0.3967, 0.4547], ["O", 0.8064, 0.0443, 0.9972], ["Sc", 0.9798, 0.349, 0.0449], ["O", 0.8392, 0.469, 0.1152], ["O", 0.3215, 0.5353, 0.2317], ["Sc", 0.2479, 0.4408, 0.0948], ["O", 0.3323, 0.2913, 0.0521], ["O", 0.2024, 0.6947, 0.5256], ["O", 0.9281, 0.5011, 0.3917], ["Sc", 0.4865, 0.5959, 0.1499], ["Sc", 0.2223, 0.2355, 0.9104], ["Sc", 0.6922, 0.1774, 0.6446], ["Sc", 0.5435, 0.8988, 0.5884], ["O", 0.5377, 0.0705, 0.0005], ["O", 0.3461, 0.3231, 0.799], ["O", 0.1728, 0.9242, 0.3081], ["Sc", 0.0321, 0.5221, 0.5633], ["O", 0.8671, 0.1838, 0.7092], ["Sc", 0.6404, 0.5091, 0.6608], ["Sc", 0.3092, 0.7364, 0.9645], ["O", 0.8558, 0.2665, 0.9296], ["O", 0.6235, 0.0476, 0.5412], ["O", 0.1886, 0.2102, 0.3124], ["O", 0.4266, 0.2825, 0.5097], ["O", 0.6097, 0.8421, 0.4198], ["O", 0.202, 0.2618, 0.5688], ["O", 0.8248, 0.4748, 0.6067], ["O", 0.0761, 0.4393, 0.1799], ["Sc", 0.0359, 0.2269, 0.6222], ["Sc", 0.9557, 0.1126, 0.8807], ["O", 0.0013, 0.6377, 0.6952], ["O", 0.7387, 0.9875, 0.2848], ["O", 0.965, 0.2198, 0.2129], ["O", 0.6369, 0.5524, 0.0488], ["O", 0.2116, 0.5164, 0.6758], ["Ta", 0.7132, 0.811, 0.2822], ["O", 0.1019, 0.6642, 0.294], ["Sc", 0.4317, 0.1531, 0.1322], ["Ta", 0.4689, 0.0184, 0.835], ["O", 0.3845, 0.5471, 0.4801], ["O", 0.6893, 0.2682, 0.4889], ["Ta", 0.02, 0.7919, 0.7798], ["O", 0.326, 0.7184, 0.7859], ["O", 0.6514, 0.6988, 0.6011], ["O", 0.1046, 0.1472, 0.7745], ["O", 0.289, 0.055, 0.1378], ["Sc", 0.0721, 0.816, 0.2002], ["O", 0.6716, 0.3484, 0.7388], ["O", 0.7319, 0.3853, 0.2988], ["Sc", 0.3002, 0.1576, 0.447], ["O", 0.6031, 0.6708, 0.2745], ["Sc", 0.5435, 0.3425, 0.3899], ["O", 0.3971, 0.9908, 0.4273], ["O", 0.4223, 0.7653, 0.5617], ["O", 0.8435, 0.7586, 0.8844], ["O", 0.445, 0.8717, 0.9133], ["O", 0.3196, 0.0853, 0.8671], ["Sc", 0.459, 0.4254, 0.8844], ["Sc", 0.5561, 0.8898, 0.0578], ["Sc", 0.0598, 0.3325, 0.3323], ["Sc", 0.538, 0.662, 0.4452], ["O", 0.142, 0.8658, 0.6987], ["Sc", 0.6832, 0.1835, 0.9485], ["O", 0.7066, 0.6018, 0.808], ["O", 0.6266, 0.4948, 0.4764], ["O", 0.8524, 0.7373, 0.3177], ["O", 0.5843, 0.3353, 0.9836], ["O", 0.0747, 0.1771, 0.0112], ["Ta", 0.7377, 0.7603, 0.7355], ["Sc", 0.2213, 0.0225, 0.71], ["O", 0.7109, 0.225, 0.1297], ["Sc", 0.3324, 0.887, 0.2114], ["O", 0.4359, 0.7597, 0.1025], ["O", 0.1392, 0.4018, 0.9498]]}, "structure_after_r2scan": {"lattice_angstrom": [[10.801, -0.031, -0.266], [-0.031, 11.124, 0.004], [-0.266, 0.004, 11.578]], "sites_fractional": [["O", 0.0216, 0.3916, 0.6991], ["O", 0.8536, 0.7963, 0.7259], ["O", 0.9456, 0.3036, 0.4657], ["O", 0.4013, 0.0148, 0.6702], ["O", 0.728, 0.8656, 0.1395], ["O", 0.4755, 0.1946, 0.3119], ["Ta", 0.6841, 0.3965, 0.132], ["Ta", 0.338, 0.633, 0.6373], ["Sc", 0.2542, 0.8627, 0.4558], ["O", 0.5498, 0.4212, 0.2258], ["Sc", 0.7979, 0.5997, 0.975], ["O", 0.9751, 0.9571, 0.152], ["O", 0.6014, 0.1337, 0.7921], ["Sc", 0.0873, 0.5185, 0.8199], ["Sc", 0.8439, 0.3754, 0.7694], ["O", 0.5972, 0.9004, 0.7485], ["Sc", 0.1247, 0.0768, 0.1896], ["Ta", 0.2508, 0.5833, 0.3625], ["O", 0.1257, 0.6914, 0.8914], ["O", 0.1892, 0.0106, 0.5208], ["Sc", 0.5762, 0.0482, 0.3684], ["Sc", 0.9324, 0.5669, 0.2354], ["Sc", 0.8298, 0.0825, 0.1792], ["O", 0.9118, 0.5188, 0.867], ["O", 0.3754, 0.5483, 0.9987], ["O", 0.4566, 0.508, 0.6925], ["Sc", 0.8663, 0.8703, 0.0199], ["O", 0.9804, 0.912, 0.8904], ["O", 0.2152, 0.7963, 0.0911], ["O", 0.9232, 0.6984, 0.0867], ["Sc", 0.3314, 0.3537, 0.6502], ["O", 0.516, 0.9729, 0.2045], ["O", 0.3571, 0.7353, 0.3366], ["O", 0.1702, 0.4454, 0.425], ["Ta", 0.8037, 0.4204, 0.4489], ["O", 0.8037, 0.0467, 0.9973], ["Sc", 0.9858, 0.3243, 0.0536], ["O", 0.8496, 0.4548, 0.0825], ["O", 0.3339, 0.5176, 0.2346], ["Sc", 0.252, 0.4382, 0.0914], ["O", 0.3252, 0.2801, 0.0672], ["O", 0.193, 0.6742, 0.5095], ["O", 0.9383, 0.5353, 0.4131], ["Sc", 0.4935, 0.5983, 0.158], ["Sc", 0.2275, 0.2316, 0.9168], ["Sc", 0.6659, 0.2021, 0.6333], ["Sc", 0.527, 0.915, 0.5778], ["O", 0.5336, 0.0749, 0.9939], ["O", 0.3551, 0.3381, 0.823], ["O", 0.1773, 0.9088, 0.2935], ["Sc", 0.0542, 0.5335, 0.5576], ["O", 0.8465, 0.2054, 0.6837], ["Sc", 0.6388, 0.5175, 0.6425], ["Sc", 0.3179, 0.7345, 0.9597], ["O", 0.8616, 0.2627, 0.917], ["O", 0.6187, 0.0615, 0.5391], ["O", 0.1893, 0.1875, 0.3255], ["O", 0.4363, 0.2794, 0.5299], ["O", 0.6192, 0.8499, 0.4302], ["O", 0.2113, 0.2217, 0.6009], ["O", 0.8211, 0.4779, 0.6056], ["O", 0.0792, 0.4224, 0.1844], ["Sc", 0.0176, 0.2348, 0.6244], ["Sc", 0.958, 0.1008, 0.8896], ["O", 0.0267, 0.6453, 0.6874], ["O", 0.756, 0.0032, 0.3179], ["O", 0.9671, 0.2046, 0.2052], ["O", 0.6399, 0.5586, 0.0634], ["O", 0.218, 0.5032, 0.6634], ["Ta", 0.7288, 0.8248, 0.2988], ["O", 0.1073, 0.6447, 0.2771], ["Sc", 0.4366, 0.1461, 0.1411], ["Ta", 0.4707, 0.0203, 0.8276], ["O", 0.397, 0.5489, 0.4764], ["O", 0.6873, 0.2852, 0.4621], ["Ta", 0.0353, 0.7876, 0.7819], ["O", 0.3389, 0.6919, 0.7834], ["O", 0.6225, 0.7025, 0.6141], ["O", 0.0837, 0.144, 0.7749], ["O", 0.2922, 0.042, 0.1364], ["Sc", 0.0711, 0.7984, 0.1892], ["O", 0.657, 0.3619, 0.7306], ["O", 0.7882, 0.4344, 0.2794], ["Sc", 0.3083, 0.1411, 0.4576], ["O", 0.6143, 0.687, 0.2784], ["Sc", 0.522, 0.3546, 0.3981], ["O", 0.404, 0.9816, 0.4257], ["O", 0.3996, 0.777, 0.5604], ["O", 0.725, 0.7818, 0.9309], ["O", 0.4405, 0.8744, 0.9098], ["O", 0.3139, 0.0872, 0.8543], ["Sc", 0.4861, 0.4554, 0.8758], ["Sc", 0.565, 0.8957, 0.0532], ["Sc", 0.0645, 0.3143, 0.3296], ["Sc", 0.531, 0.6811, 0.4351], ["O", 0.1472, 0.8776, 0.7095], ["Sc", 0.6824, 0.1868, 0.9478], ["O", 0.6693, 0.5934, 0.8139], ["O", 0.6348, 0.5094, 0.4585], ["O", 0.8764, 0.7475, 0.312], ["O", 0.5999, 0.3494, 0.9775], ["O", 0.0804, 0.1616, 0.0125], ["Ta", 0.6947, 0.7594, 0.763], ["Sc", 0.2156, 0.0471, 0.6906], ["O", 0.7061, 0.2228, 0.1361], ["Sc", 0.3432, 0.8765, 0.2086], ["O", 0.4504, 0.7631, 0.0997], ["O", 0.1308, 0.3961, 0.9529]]}, "run_times": ["r²SCAN and HSE06 on the channel's crystal in our DFT code (4 atoms): 11 s on 16 vCPUs (Intel Xeon).", "melt and quench of the insulator on the channel with PET-MAD, 10 runs (285 atoms): 604 to 3,430 s each on 16 vCPUs (AMD EPYC, Intel Xeon).", "r²SCAN relaxation of the stack in our DFT code, 10 runs (375 atoms): 436 to 1,107 s each on 16 vCPUs (AMD EPYC, Intel Xeon).", "melt, quench and vibrations of the glass with PET-MAD, on its energy's gradient, 6 runs (108 atoms): 2,922 to 3,204 s each on 4 vCPUs (Intel Xeon).", "r²SCAN relaxation of the glass in our DFT code, 6 runs (108 atoms): 87 to 781 s each on 16 vCPUs (AMD EPYC, Intel Xeon).", "levels of the glass in our DFT code, once with HSE06 and twice with dielectric-dependent PBE0, 6 runs (108 atoms): 212 to 793 s each on 16 vCPUs (AMD EPYC, Intel Xeon)."]}